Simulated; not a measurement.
{"formula": "Y9In3O2", "space_group": "P-3m1", "property": "magnetic moments under pressure", "method": {"name": "r²SCAN, from cells of slightly less and more volume with the shape and atoms relaxed, at 0 K", "program": "dft", "known_error": "In our tests of r²SCAN on three strongly magnetic metals, the net moment's fall with pressure was within 12% of the measured one in two of them, but three times too small in YFe₂, and in 29 crystals whose d ln m/d ln V was 1 or more, another meta-GGA found no magnetic order in half, and typically differed by a factor of two in the rest."}, "caution": "The crystal's structure or ground state is in some doubt; see the notes after the results.", "values": {"log_moment_slope_with_log_volume": 0.77, "hydrostatic_bulk_modulus_GPa": 71.4}, "structure": {"cell": {"a": 6.819, "c": 8.356}, "sites": [["Y", "3e", 0.5, 0, 0], ["Y", "6i", 0.1676, 0.8324, 0.3323], ["In", "1a", 0, 0, 0], ["In", "2d", "1/3", "2/3", 0.6672], ["O", "2d", "1/3", "2/3", 0.1579]], "relaxed_in": "r²SCAN", "starting_structure": "a calculated one from the Alexandria database"}, "ground_state": {"method": "r²SCAN", "program": "dft", "energy_above_hull_meV_per_atom": 35, "magnetic_order": "ferromagnetic", "kind_of_order_is_decided_in_this_method": false}, "notes_on_the_results": {"notes": ["With 2% less and more volume (steps of 0.02 in ln V), and the shape and atoms relaxed, in the same magnetic order, the pressure changes by +1.49 and −1.37 GPa, which is a bulk modulus of 71.4 GPa. Each 1% of volume changes a by 0.33% and c by 0.33%.", "The integral of the spin density's size, which is 0.27 μB per atom, changes by −1.38% when squeezed and by +1.70% when stretched, so d ln m/d ln V is 0.77. The net moment changes by −0.051 and +0.074 μB per formula unit.", "The remaining notes are on the crystal's structure and ground state.", "The magnetic order is undecided, since the lowest states are too close to rank with confidence. DFT often gives a metal weak moments that the real one lacks, so this one's may not be real."]}, "run_times": {"this_property": ["r²SCAN relaxation in a fixed cell, 5 runs (14 atoms, 288 k-points, spin-polarised): from 27 s (1 step) to 47 s (4 steps) on 16 vCPUs (AMD EPYC), summing to 3.1 min."]}}